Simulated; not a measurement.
{"formula": "Ti4NbNi", "space_group": "P4/mmm", "property": "magnetic ordering temperature, exchange couplings and magnons", "method": {"name": "r²SCAN linear response, with a classical Monte Carlo", "program": "The DFT code and UppASD 6.0.2"}, "notes": ["The spins are turned slightly, with all the electrons free to relax, and the energy is mapped on E = −Σ J e·e over pairs of unit vectors, so a positive J favours parallel spins.", "The Curie–Weiss temperature is much rougher than an ordering temperature, and can have the wrong sign where couplings compete.", "A coupling's neighbours are the number of such pairs that an atom of its first site has, on average.", "An element's sites are numbered as they come in the structure."], "caution": "Some of these results are doubtful; see the notes after them.", "values": {"neel_temperature_K": 35, "mean_field_temperature_K": 41, "curie_weiss_temperature_K": -34, "model_keeps_the_order": true, "magnon_bandwidth_meV": 75, "mean_spins_with_what_they_induce_μB": {"Ni": 0.33}, "chief_couplings": [{"pair": "Ni–Ni", "distance_Å": 2.95, "neighbours": 4, "spins": "opposed", "J_meV": -1.56}, {"pair": "Ni–Ni", "distance_Å": 4.17, "neighbours": 4, "spins": "parallel", "J_meV": 0.15}, {"pair": "Ni–Ni", "distance_Å": 5.89, "neighbours": 4, "spins": "parallel", "J_meV": -0.23}, {"pair": "Ni–Ni", "distance_Å": 6.59, "neighbours": 8, "spins": "opposed", "J_meV": -0.06}, {"pair": "Ni–Ni", "distance_Å": 8.34, "neighbours": 4, "spins": "parallel", "J_meV": -0.09}, {"pair": "Ni–Ni", "distance_Å": 8.84, "neighbours": 4, "spins": "opposed", "J_meV": -0.64}, {"pair": "Ni–Ni", "distance_Å": 15.36, "neighbours": 16, "spins": "parallel", "J_meV": 0.05}]}, "structure": {"cell": {"a": 2.947, "c": 11.092}, "sites": [["Ti", "2g", 0, 0, 0.3599], ["Ti", "2h", 0.5, 0.5, 0.1904], ["Nb", "1a", 0, 0, 0], ["Ni", "1d", 0.5, 0.5, 0.5]], "relaxed_in": "r²SCAN", "starting_structure": "a calculated one from the Alexandria database"}, "ground_state": {"method": "r²SCAN", "program": "dft", "energy_above_hull_meV_per_atom": 63, "magnetic_order": "antiferromagnetic", "kind_of_order_is_decided_in_this_method": false}, "notes_on_the_results": {"notes": ["No d or f shell in it has a moment of over 0.25 μB, so the model takes the atoms with the largest moments for its spins. Such moments needn't act as rigid spins, so its temperatures may be far off.", "In this calculation it is a metal. The moment on Ti2 (0.13 μB) counts as induced, and not as a spin. Induced moments are by Hirshfeld's partitioning.", "All of one atom's couplings add up to: Ni +10.5 meV. In such a sum each counts as positive where it favours this order. The model fades them out between 12 and 24 Å, and each sum is of the faded ones, though the chief couplings are given whole. In the model, parallel spins lie 9.6 meV per spin above this order, with the structure held.", "In the model this order is stable against every small turn, so no spiral, canting or other order lies lower.", "Moments this small change their size as they turn, which the model leaves out, so the temperatures may be wrong by a factor of two or more.", "The magnons are from linear spin-wave theory without anisotropy, and long waves travel at 52 km/s in the fastest direction. The long waves' speed in the slowest direction couldn't be settled. But the long waves depend too much on distant couplings for that to be given as a value. The higher magnons would be broadened by the electrons' spin flips. The model holds these small moments at a fixed size, so its magnons may be far off.", "The response is on a k-mesh of 576 points, with a smearing of 0.1 eV.", "A metal's distant couplings converge slowly. In our test on 142 metals of up to 16 atoms, by the force theorem, a k-mesh 1.5 times as fine, with the couplings faded out by 36 Å, changed the mean-field temperature by a median 1%. It changed those stiffnesses and magnon speeds that we would give as values by a median 3%, and one in ten by over 14%, and it reversed the order's stability against small turns in 9 of the metals.", "The state that began with all its spins parallel has lost its moments, and lies 3.5 meV per spin above this order in r²SCAN, which is far less than parallel spins do in the model. The long magnons' speed rests on that energy, so the model's is doubtful.", "The remaining notes are on the crystal's structure and ground state.", "The magnetic order is undecided, since the lowest states are too close to rank with confidence. DFT often gives a metal weak moments that the real one lacks, so this one's may not be real."]}, "run_times": {"this_property": ["r²SCAN single point (12 atoms, 100 k-points, spin-polarised, light settings): 18 s on 4 vCPUs (Intel Xeon).", "r²SCAN single point with exchange couplings (12 atoms, 576 k-points, spin-polarised): 25 min on 8 vCPUs (Intel Xeon).", "UppASD, classical Heisenberg Monte Carlo temperature scan with the model's ground state and spin waves (2 spins and 608 couplings per cell, supercells of some thousands of spins): 3.8 min on 2 vCPUs (AMD EPYC).", "Together these used 3.4 vCPU-hours."]}}